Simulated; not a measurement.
{"formula": "C12H24Br8Fe2N24Zn", "space_group": "P-3", "property": "electric field gradients and quadrupole couplings", "method": {"name": "r²SCAN+rVV10", "program": "dft", "known_error": "In our tests on 74 crystals, none a known magnet or with a U, 83 quadrupole couplings lay typically 10% from the measured ones, but small ones can be far off, and in four salts with nearly degenerate d orbitals Fe's Mössbauer splittings were mostly 1.6 to 3 times too large."}, "notes": ["The gradients are for atoms at rest. Vzz is the tensor's principal value of largest size. A coupling is the size of eQVzz/h, for the isotope's tabulated quadrupole moment Q (Stone, IAEA, INDC(NDS)-0833, 2021). A site's number counts its element's sites in the structure's order.", "The gradients are those of the magnetic state, whose order, uneven filling of the orbitals or slight distortion can give a site a gradient or an asymmetry that the structure's symmetry forbids. Where it makes a site's atoms differ, the largest is given. An NQR line leaves out the hyperfine field of that order, which would split it.", "Our tests had no ²H, and no ¹⁴N in a molecule. Where water or a CH₃, NH₃ or NH₄ group turns, a measured coupling is an average, and can be far smaller.", "The remaining notes are on the crystal's structure and ground state.", "Without a U, the gap in r²SCAN+rVV10 of a compound with moments on an open d shell can be several times too narrow.", "r²SCAN+rVV10 can choose the wrong magnetic order, or give one to a crystal that really has none."], "values": {"sites": {"Zn": {"Vzz_1e21_V_per_m2": 0.55, "asymmetry": 0.0, "isotope": "67Zn", "quadrupole_coupling_size_MHz": 1.63, "highest_NQR_line_MHz": 0.488}, "Fe": {"Vzz_1e21_V_per_m2": -0.95, "asymmetry": 0.0}, "C1": {"Vzz_1e21_V_per_m2": 4.27, "asymmetry": 0.02}, "C2": {"Vzz_1e21_V_per_m2": -2.53, "asymmetry": 0.48}, "N1": {"Vzz_1e21_V_per_m2": -4.79, "asymmetry": 0.78, "isotope": "14N", "quadrupole_coupling_size_MHz": 2.37, "highest_NQR_line_MHz": 2.24}, "N2": {"Vzz_1e21_V_per_m2": -6.77, "asymmetry": 0.76, "isotope": "14N", "quadrupole_coupling_size_MHz": 3.35, "highest_NQR_line_MHz": 3.14}, "N3": {"Vzz_1e21_V_per_m2": -9.46, "asymmetry": 0.45, "isotope": "14N", "quadrupole_coupling_size_MHz": 4.67, "highest_NQR_line_MHz": 4.03}, "N4": {"Vzz_1e21_V_per_m2": -9.14, "asymmetry": 0.62, "isotope": "14N", "quadrupole_coupling_size_MHz": 4.52, "highest_NQR_line_MHz": 4.09}, "H1": {"Vzz_1e21_V_per_m2": 2.74, "asymmetry": 0.09, "isotope": "2H", "quadrupole_coupling_size_MHz": 0.189, "highest_NQR_line_MHz": 0.147}, "H2": {"Vzz_1e21_V_per_m2": 2.72, "asymmetry": 0.1, "isotope": "2H", "quadrupole_coupling_size_MHz": 0.188, "highest_NQR_line_MHz": 0.145}, "H3": {"Vzz_1e21_V_per_m2": 2.73, "asymmetry": 0.11, "isotope": "2H", "quadrupole_coupling_size_MHz": 0.189, "highest_NQR_line_MHz": 0.147}, "H4": {"Vzz_1e21_V_per_m2": 2.79, "asymmetry": 0.08, "isotope": "2H", "quadrupole_coupling_size_MHz": 0.193, "highest_NQR_line_MHz": 0.149}, "Br1": {"Vzz_1e21_V_per_m2": 19.7, "asymmetry": 0.0, "Vzz_axis": "along c (towards a neighbouring Fe)", "isotope": "79Br", "quadrupole_coupling_size_MHz": 147, "highest_NQR_line_MHz": 73.6}, "Br2": {"Vzz_1e21_V_per_m2": 20.3, "asymmetry": 0.11, "Vzz_axis": "towards a neighbouring Fe", "isotope": "79Br", "quadrupole_coupling_size_MHz": 151, "highest_NQR_line_MHz": 75.9}}}, "structure": {"cell": {"a": 12.753, "c": 6.699}, "sites": [["Zn", "1a", 0, 0, 0], ["Fe", "2d", "1/3", "2/3", 0.045], ["C", "6g", 0.0012, 0.3849, 0.4143], ["C", "6g", 0.0295, 0.7949, 0.7864], ["N", "6g", 0.0333, 0.2996, 0.3329], ["N", "6g", 0.0371, 0.1544, 0.1795], ["N", "6g", 0.0785, 0.8582, 0.2809], ["N", "6g", 0.1401, 0.3079, 0.3736], ["H", "6g", 0.0001, 0.3787, 0.5764], ["H", "6g", 0.0688, 0.4753, 0.3654], ["H", "6g", 0.0881, 0.6387, 0.6408], ["H", "6g", 0.1193, 0.8235, 0.8415], ["Br", "2d", "1/3", "2/3", 0.3935], ["Br", "6g", 0.1587, 0.4942, 0.9265]], "relaxed_in": "r²SCAN+rVV10", "starting_structure": "a measured one from the Crystallography Open Database"}, "ground_state": {"method": "r²SCAN+rVV10", "program": "dft", "energy_above_hull_meV_per_atom": 289, "magnetic_order": "antiferromagnetic"}, "notes_on_the_results": {"notes": ["By Löwdin's projections, Br1's p orbital along the axis of Vzz holds 1.72 electrons, and the two across it 1.89 each on average; Br2's p orbital along the axis of Vzz holds 1.73 electrons, and the two across it 1.90 each on average. These counts move charge from anions to cations, so they compare only between sites with like neighbours, and to about 0.03 electron. In our tests an imbalance of under 0.2 electron followed the gradient poorly.", "The remaining notes are on the crystal's structure and ground state.", "Its volume ends 6% smaller than in the measured structure from which it began. The calculation leaves out thermal and zero-point expansion."]}, "run_times": {"this_property": ["r²SCAN+rVV10 single point with electric field gradients (71 atoms, 45 k-points, spin-polarised): 2.5 min on 16 vCPUs (Intel Xeon).", "r²SCAN+rVV10 single point (71 atoms, 45 k-points, spin-polarised): 3.8 min on 16 vCPUs (Intel Xeon).", "Together these used 1.7 vCPU-hours."]}}